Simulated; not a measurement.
{"series": "The hops that limit the travel of guests between the sites in zinc-blende InP, at the charge +3", "what_changes": "the guest", "about": "These values are gathered from the members' own records, and the series may have further members that aren't given here. A pair of members is compared in the methods that have both. The methods disagree on it if two put it in opposite orders, each by more than any stated margin, and it's otherwise too close to tell if one is within that margin. Signs are counted likewise. A percentage is null where the mean size is within the margin. Agreement between methods doesn't show that they're right.", "quantities": [{"quantity": "the migration volume, in Å³", "methods_and_checks": ["Plane-wave PAW DFT, from supercells' stresses, with each method on its own lattice. This kind missed its check against measurements. The main methods missed five measured migration volumes, all small, by 93% of their mean size on average. Only one was in a host with a gap, germanium, where r²SCAN has the right sign but over twice the size. No saddle's anisotropy was checked. A migration volume can depend on the supercell's size, mostly in oxides and Ge. In r²SCAN a larger supercell changed 13 of 77 migration volumes by over 10% and 0.5 Å³, with a median of 19% among those. Ten of them were among the 32 in oxides, and two among the five in Ge."], "members": [{"member": "an interstitial Al", "r²SCAN": -6.3, "HSE06": -7.0, "PBEsol": -7.4}, {"member": "an interstitial Ga", "r²SCAN": 9.7, "HSE06": 9.6, "PBEsol": 9.4}, {"member": "an interstitial La", "note": "The atom that moves most is In.", "r²SCAN": -6.1, "HSE06": -5.8, "PBEsol": -7.2}, {"member": "an interstitial Sb", "r²SCAN": -2.5, "HSE06": -2.9, "PBEsol": -3.6}, {"member": "an interstitial vanadium", "r²SCAN": -1.4, "HSE06": -3.6, "PBEsol": 0.1}], "agreement": {"margin": 0.7, "all methods": {"on_each_member's_sign": {"agree": 4, "disagree": 0, "too_close_to_tell": 1}, "on_each_pair's_order": {"agree": 8, "disagree": 0, "too_close_to_tell": 2}}, "HSE06 against r²SCAN": {"on_each_member's_sign": {"agree": 5, "disagree": 0}, "on_each_pair's_order": {"agree": 8, "disagree": 0, "too_close_to_tell": 2}, "mean_difference": -0.62, "mean_absolute_difference_as_percent_of_the_mean_size": 14.2, "mean_absolute_difference_in_changes_between_members_as_percent_of_their_mean_size": 15.3}, "PBEsol against r²SCAN": {"on_each_member's_sign": {"agree": 4, "disagree": 0, "too_close_to_tell": 1}, "on_each_pair's_order": {"agree": 9, "disagree": 0, "too_close_to_tell": 1}, "mean_difference": -0.42, "mean_absolute_difference_as_percent_of_the_mean_size": 19.6, "mean_absolute_difference_in_changes_between_members_as_percent_of_their_mean_size": 16.3}}}]}